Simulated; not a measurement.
{"formula": "Ba2Mg3AgSn4", "space_group": "P-4m2", "property": "electric field gradients and quadrupole couplings", "method": {"name": "r²SCAN", "program": "dft", "known_error": "In our tests on 74 crystals, 83 quadrupole couplings of various elements lay typically 10% from the measured ones, and within 25% four times in five, though small ones can be far off."}, "notes": ["The gradients are for atoms at rest. Vzz is the tensor's principal value of largest size. A coupling is the size of eQVzz/h, for the isotope's tabulated quadrupole moment Q (Stone, IAEA, INDC(NDS)-0833, 2021). A site's number counts its element's sites in the structure's order.", "Spin–orbit coupling is left out, which can move the gradients at and beside Sn. In our tests it moved some heavy elements' by next to nothing, and Bi's in Bi₂Se₃ by over half."], "caution": "Some of these results are doubtful; see the notes after them.", "structure": {"cell": {"a": 4.861, "c": 12.105}, "sites": [["Ba", "2g", 0, 0.5, 0.2433], ["Mg", "1a", 0, 0, 0], ["Mg", "2g", 0, 0.5, 0.6371], ["Ag", "1b", 0.5, 0.5, 0], ["Sn", "1c", 0.5, 0.5, 0.5], ["Sn", "1d", 0, 0, 0.5], ["Sn", "2g", 0, 0.5, 0.87]], "relaxed_in": "r²SCAN", "starting_structure": "a calculated one from the Alexandria database"}, "values": {"sites": {"Ba": {"Vzz_1e21_V_per_m2": 3.06, "asymmetry": 0.37, "isotope": "137Ba", "quadrupole_coupling_size_MHz": 17.4, "highest_NQR_line_MHz": 8.92}, "Mg1": {"Vzz_1e21_V_per_m2": -0.34, "asymmetry": 0.0, "Vzz_axis": "along c", "isotope": "25Mg", "quadrupole_coupling_size_MHz": 1.62, "highest_NQR_line_MHz": 0.485}, "Mg2": {"Vzz_1e21_V_per_m2": -0.98, "asymmetry": 0.04, "Vzz_axis": "along c (towards a neighbouring Sn)", "isotope": "25Mg", "quadrupole_coupling_size_MHz": 4.72, "highest_NQR_line_MHz": 1.41}, "Ag": {"Vzz_1e21_V_per_m2": null}, "Sn1": {"Vzz_1e21_V_per_m2": -23.8, "asymmetry": 0.0}, "Sn2": {"Vzz_1e21_V_per_m2": -23.7, "asymmetry": 0.0}, "Sn3": {"Vzz_1e21_V_per_m2": 6.83, "asymmetry": 0.51}}}, "ground_state": {"method": "r²SCAN", "program": "dft", "energy_above_hull_meV_per_atom": 52, "magnetic_order": "none"}, "notes_on_the_results": {"notes": ["In 10²¹ V/m², Vzz comes out as +0.04 (asymmetry 0.00) at Ag. That isn't given as a value, since it changes much with the k-points.", "At Ba, Sn1, Sn2 and Sn3, a coarser mesh of k-points may change the gradient by up to a quarter, or by 0.04 × 10²¹ V/m² where it is small."]}, "run_times": {"this_property": ["r²SCAN single point with electric field gradients, 2 runs (10 atoms): 22 s (726 k-points) and 24 s (1,440 k-points) on 16 vCPUs."]}}